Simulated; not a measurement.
{"material": "amorphous Zr₂₉Pb₂₃Bi₁₇Te₃₁ oxide", "family": "optical oxide films and glasses", "design": {"base": "Pb", "second": "Te", "second_percent": 31, "third": "Zr", "third_percent": 29, "fourth": "Bi", "fourth_percent": 17}, "nominal_atomic_percent": {"Bi": 6.33, "O": 62.76, "Pb": 8.57, "Te": 11.55, "Zr": 10.8}, "method": "One cell of this glass, which learned potentials quenched from the melt and DFT then relaxed. One cell's values scatter about the glass's. Springs kept the hot anions from pairing. So fast a quench leaves more disorder than a real glass has, and the composition may really crystallise or unmix. VASP then calculated the cells in r²SCAN+rVV10 at one k-point, without spin. A cell counts as relaxed if no force is over 0.15 eV/Å. A learned potential proposes how the ions follow a strain or a field, and directions in which it slides are pinned. That can leave one cell's modulus a fifth too high. The moduli are Voigt's averages, an upper bound. Neighbours are counted within 1.32 times the cation's usual distance to its three nearest anions, and their means are over the cations. The mean bond length averages each kind of bond's median. The formation energy is from the elements' crystals and molecules, whose runs had their own cutoff and k-meshes, with no correction. The electrons' responses are plain r²SCAN's. ε∞ and the Born charges are from our DFT code, by perturbation theory on a 3×3×3 mesh, and the ions' part of κ from its r²SCAN+rVV10 forces at one k-point. For the charges and the ions' part, our DFT code first relaxed each cell's atoms and volume again, in r²SCAN+rVV10. ε∞, the other values and any relaxed structure shown are of the cells as VASP had relaxed them. The spectrum is VASP's, of independent electrons on a 2×2×2 mesh, with the empty bands raised by HSE06's shift. Tauc's line is fitted where α is 30,000 to 200,000 per cm, and no gap is given where it ends well below the cells' lowest transitions. The index is at 633 nm, from our DFT code's ε∞, with that spectrum's dispersion.", "check_against_measurements": {"summary": "Against measurements on dense films and bulk glasses of oxides and oxynitrides, this method's mean error, and its root-mean-square error in a change, were: density 1% low and 5% (45 cases); Young's modulus 18% low and 21% (29 cases); index 1% high and 3% (34 cases); dielectric constant κ 3% low and 37% (76 cases); Tauc gap 13% low and 23% (31 cases, and 1 with no value). Over amorphous materials of all sorts, they were 1% high and 2% for 50 bond lengths, and 1% high and 13% for 53 coordination numbers. No formation energy or thermal conductivity was compared. Those cases had ε∞, the Born charges and the forces from VASP, so the index and κ with our DFT code's haven't been compared with measurements.", "properties": {"density": {"bar": "met", "least_change_taken_as_resolved": "12%"}, "Young's modulus": {"bar": "missed, with an error in a change of 21% (23% among films), against a bar of 11% and 64% for predicting no change", "least_change_taken_as_resolved": "26%"}, "refractive index": {"bar": "missed, with an error in a change of 4.1% among films, against a bar of 3.5% and 19% for predicting no change", "least_change_taken_as_resolved": "7%"}, "dielectric constant κ": {"bar": "missed, with an error in a change of 37% (45% among films), against a bar of 15% and 90% for predicting no change", "least_change_taken_as_resolved": "57%"}, "Tauc gap": {"bar": "missed, with an error in a change of 23%, against a bar of 9% and 39% for predicting no change", "least_change_taken_as_resolved": "26%"}, "mean bond length": {"bar": "missed, with an error in a change of 2.7% among films, against a bar of 2% and 22% for predicting no change", "least_change_taken_as_resolved": "4%"}, "mean coordination number": {"bar": "missed, with an error in a change of 13% (15% among films), against a bar of 10% and 69% for predicting no change", "least_change_taken_as_resolved": "17%"}}}, "atoms_in_the_cell": {"Bi": 6, "O": 64, "Pb": 9, "Te": 12, "Zr": 11}, "density_g_per_cm3": 6.524, "youngs_modulus_gpa": 50.518, "mean_coordination": 5.184, "mean_bond_length_angstrom": 2.189, "formation_energy_ev_per_atom": -1.992, "static_dielectric_constant": 22.665, "refractive_index": 2.227, "tauc_gap_ev": 3.363, "bulk_modulus_gpa": 37.641, "shear_modulus_gpa": 19.791, "electronic_dielectric_constant": 4.658, "hse06_gap_between_levels_at_gamma_ev": 3.033, "failures": [], "structure_from_the_learned_potential": {"cubic_cell_side_angstrom": 12.029, "positions_angstrom": {"Bi": [[2.595, 3.389, 8.506], [5.658, 1.283, 9.135], [3.202, 1.256, 5.183], [10.306, 11.745, 5.006], [5.861, 7.945, 1.603], [8.431, 5.335, 5.456]], "O": [[0.57, 1.601, 9.241], [11.811, 10.092, 3.019], [4.409, 10.041, 5.955], [6.389, 10.897, 9.785], [11.563, 11.433, 10.986], [11.733, 8.18, 7.989], [4.971, 1.651, 11.176], [6.819, 9.73, 5.229], [0.296, 5.735, 1.298], [10.732, 2.038, 11.413], [3.287, 7.663, 5.515], [2.68, 1.545, 7.304], [2.702, 3.071, 4.021], [6.829, 2.373, 7.083], [6.507, 4.401, 5.169], [6.265, 12.006, 0.934], [6.793, 2.833, 3.12], [4.961, 2.637, 5.196], [6.911, 0.163, 3.601], [7.97, 6.731, 1.355], [8.842, 1.073, 1.518], [10.93, 6.287, 10.843], [0.777, 3.31, 6.333], [5.715, 0.293, 5.812], [4.11, 6.92, 0.051], [1.112, 0.298, 5.341], [2.452, 4.662, 11.191], [5.535, 6.325, 7.12], [8.872, 6.751, 7.854], [0.187, 4.21, 3.827], [8.869, 3.202, 5.614], [4.522, 2.204, 1.855], [1.155, 6.174, 6.713], [3.976, 5.306, 4.47], [3.901, 10.363, 11.116], [8.496, 0.629, 5.82], [0.57, 8.773, 5.461], [11.54, 8.373, 0.496], [7.667, 1.878, 9.539], [3.377, 4.328, 6.784], [4.694, 3.197, 8.741], [1.656, 10.477, 0.801], [1.685, 6.26, 3.925], [9.532, 9.97, 6.399], [8.988, 5.079, 3.361], [9.545, 9.655, 9.688], [10.843, 1.665, 6.611], [9.528, 10.345, 0.82], [6.486, 9.2, 11.919], [9.151, 10.785, 3.555], [3.471, 4.771, 1.839], [0.189, 11.113, 7.756], [4.113, 9.529, 1.869], [6.01, 5.241, 2.337], [10.627, 5.18, 5.794], [7.016, 4.774, 8.367], [9.508, 0.056, 8.37], [6.676, 8.481, 7.626], [10.482, 1.771, 3.745], [6.902, 7.086, 10.094], [7.153, 9.436, 2.491], [11.651, 0.517, 1.541], [5.514, 7.603, 4.163], [9.687, 3.536, 8.449]], "Pb": [[11.014, 5.586, 8.105], [8.591, 8.758, 4.183], [9.172, 8.173, 11.436], [9.064, 11.796, 10.592], [1.475, 3.638, 1.887], [7.495, 10.85, 7.305], [11.53, 6.422, 3.41], [8.406, 3.921, 10.145], [1.614, 10.28, 4.172]], "Te": [[1.375, 8.034, 6.991], [6.014, 1.838, 0.739], [7.822, 4.918, 1.861], [0.317, 1.12, 11.076], [0.414, 6.837, 11.774], [5.538, 11.012, 4.461], [3.513, 6.989, 3.729], [7.065, 6.713, 8.31], [10.458, 1.956, 1.781], [4.078, 5.063, 12.011], [5.462, 9.402, 10.359], [3.466, 10.959, 0.874]], "Zr": [[1.93, 4.645, 5.278], [7.977, 11.195, 1.943], [10.637, 9.957, 8.075], [11.013, 3.252, 5.233], [5.493, 4.071, 6.88], [8.899, 1.894, 7.585], [7.045, 1.916, 4.957], [5.269, 8.279, 6.014], [11.582, 10.401, 1.119], [0.603, 0.922, 7.241], [4.919, 3.729, 3.372]]}}, "structure_relaxed_by_dft": {"cubic_cell_side_angstrom": 11.934, "positions_angstrom": {"Bi": [[2.542, 3.409, 8.477], [5.553, 1.275, 8.927], [3.228, 1.252, 5.174], [10.265, 11.636, 4.943], [5.846, 7.85, 1.49], [8.413, 5.286, 5.483]], "O": [[0.583, 1.575, 9.213], [11.626, 10.186, 3.058], [4.192, 10.053, 5.663], [6.372, 10.752, 9.702], [11.412, 11.357, 10.926], [11.513, 8.058, 7.885], [4.854, 1.611, 11.032], [6.68, 9.71, 5.171], [0.349, 5.65, 1.349], [10.754, 2.134, 11.409], [3.186, 7.604, 5.51], [2.712, 1.5, 7.289], [2.687, 3.082, 3.937], [6.741, 2.348, 7.039], [6.507, 4.358, 5.126], [6.23, 11.895, 0.835], [6.824, 2.93, 3.047], [4.907, 2.689, 5.122], [6.825, 0.25, 3.522], [7.912, 6.581, 1.319], [8.781, 1.108, 1.462], [11.314, 6.316, 10.725], [0.837, 3.262, 6.31], [5.577, 0.323, 5.679], [4.197, 6.797, 11.838], [1.106, 0.269, 5.311], [2.542, 4.636, 10.884], [5.521, 6.359, 7.0], [9.07, 6.213, 9.128], [0.171, 4.168, 3.818], [8.817, 3.166, 5.605], [4.529, 2.145, 1.831], [1.121, 6.155, 6.619], [3.949, 5.303, 4.382], [3.859, 10.226, 10.969], [8.441, 0.659, 5.748], [0.498, 8.72, 5.378], [11.573, 8.27, 0.69], [7.565, 1.755, 9.427], [3.336, 4.393, 6.751], [4.681, 3.266, 8.682], [1.634, 10.43, 0.775], [1.669, 6.238, 3.865], [9.349, 9.815, 6.37], [8.905, 5.071, 3.381], [9.346, 9.445, 9.586], [10.792, 1.592, 6.589], [9.459, 10.304, 0.84], [6.459, 9.058, 11.72], [9.008, 10.704, 3.553], [3.428, 4.709, 1.688], [0.248, 10.922, 7.707], [4.062, 9.376, 1.746], [5.929, 5.186, 2.236], [10.58, 5.119, 5.848], [7.031, 4.82, 8.191], [9.516, 11.907, 8.338], [6.216, 8.776, 7.68], [10.431, 1.721, 3.721], [6.69, 7.19, 9.846], [7.03, 9.397, 2.463], [11.606, 0.596, 1.501], [5.426, 7.575, 4.145], [9.643, 3.407, 8.438]], "Pb": [[11.088, 5.382, 8.351], [8.453, 8.675, 4.152], [9.131, 7.678, 11.066], [8.8, 11.542, 10.527], [1.456, 3.544, 1.915], [7.288, 10.789, 7.254], [11.404, 6.405, 3.431], [8.261, 4.011, 10.015], [1.617, 10.229, 4.109]], "Te": [[1.249, 8.002, 6.934], [5.948, 1.801, 0.623], [7.752, 4.774, 1.895], [0.343, 1.085, 11.047], [0.701, 6.877, 11.884], [5.444, 10.943, 4.307], [3.503, 7.018, 3.717], [7.31, 6.784, 8.135], [10.379, 1.997, 1.753], [4.128, 4.954, 11.813], [5.447, 9.189, 10.128], [3.463, 10.841, 0.776]], "Zr": [[1.923, 4.674, 5.239], [7.913, 11.124, 1.903], [10.464, 9.911, 8.023], [10.956, 3.205, 5.255], [5.438, 4.226, 6.846], [8.814, 1.806, 7.579], [7.001, 1.953, 4.925], [5.128, 8.288, 6.037], [11.464, 10.329, 1.117], [0.636, 0.842, 7.234], [4.845, 3.715, 3.289]]}}, "run_times": ["r²SCAN response to a field in our DFT code, 8 runs (97 to 102 atoms): 37 to 48 s each on one H100.", "r²SCAN+rVV10 relaxation in our DFT code, 4 runs (97 to 102 atoms): 77 to 289 s each on 8 vCPUs (AMD EPYC, Intel Xeon).", "r²SCAN+rVV10 force constants in our DFT code, along moves proposed by the learned potential PET-MAD-S 1.6, 4 runs (97 to 102 atoms): 167 to 487 s each on 8 vCPUs (AMD EPYC, Intel Xeon)."]}